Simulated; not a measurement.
{"formula": "Ti3Nb3Ir2", "space_group": "R32", "property": "relaxed structure and formation energy", "method": {"name": "r²SCAN", "program": "dft", "known_error": "On alloys and other crystals with few anions or none in our tests, it missed measured formation enthalpies by 0.05 eV per atom and volumes by 1.5% on average. Its competing phases and elements may have used one too. Put on one zero, their energies agreed within 0.13 meV per atom in nine of ten, but about one magnetic run in fifty ended in another state."}, "notes": ["A learned potential took the relaxation's first steps, and DFT finished it. No distortion of lower symmetry was looked for, except any that an order of spins or orbitals brings, so the crystal may be unstable against one.", "The values with spin–orbit coupling rest on a further run, with no atom moved. All the others leave it out.", "The hull is built from a list of measured and predicted phases of these elements, in the same method. Most of those were relaxed by a learned potential and then loosely by DFT, which in a few left the potential's cell as it was.", "In our tests the cohesive energies of 22 transition metals missed by 0.4 eV per atom on average, and a compound carries its elements' errors in proportion.", "The states at the Fermi level are averaged over about 0.1 eV.", "The formation energy is relative to ω-Ti (lower in r²SCAN than its usual form), bcc Nb and fcc Ir.", "Our list of phases has no other structure of this formula, so none was compared."], "values": {"formation_energy_eV_per_atom": -0.582, "energy_above_hull_meV_per_atom": 0, "cohesive_energy_eV_per_atom": 6.53, "band_gap_eV": 0.0, "states_at_fermi_level_per_eV_per_atom": 0.6, "unenhanced_sommerfeld_coefficient_mJ_per_K2_per_mol_of_atoms": 1.42, "density_g_per_cm3": 10.3, "volume_Å3_per_atom": 16.25, "magnetic_order": "none", "formation_energy_with_spin_orbit_eV_per_atom": -0.592, "band_gap_with_spin_orbit_eV": 0.0, "states_at_fermi_level_with_spin_orbit_per_eV_per_atom": 0.61, "dimensions_of_bonding": 3, "is_polar": false, "nearest_neighbours_Å": {"Ti–Nb": 2.53, "Nb–Ir": 2.82}, "neighbours": {"Ti": "6 Nb (2 at 2.53, 2 at 3.07 and 2 at 3.13 Å), 4 Ir (2 at 2.83 and 2 at 2.84 Å) and 4 Ti (2 at 3.06 and 2 at 3.12 Å)", "Nb": "6 Ti (2 at 2.53, 2 at 3.07 and 2 at 3.13 Å), 4 Ir (2 at 2.82 and 2 at 2.84 Å) and 4 Nb (2 at 3.09 and 2 at 3.15 Å)", "Ir": "6 Nb (3 at 2.82 and 3 at 2.84 Å) and 6 Ti (3 at 2.83 and 3 at 2.84 Å) [icosahedron]"}, "lowest_mixture_of_other_formulas": [{"formula": "TiNb2Ir", "space_group": "Ama2", "share_of_atoms": 0.5, "formation_energy_eV_per_atom": -0.559, "structure_is_from": "OQMD"}, {"formula": "Ti2NbIr", "space_group": "Ama2", "share_of_atoms": 0.5, "formation_energy_eV_per_atom": -0.597, "structure_is_from": "OQMD"}], "energy_above_that_mixture_meV_per_atom": -4}, "structure": {"cell": {"a": 7.159, "c": 8.787}, "sites": [["Ti", "9d", 0.2464, 0, 0], ["Nb", "9e", 0.7459, 0, 0.5], ["Ir", "6c", 0, 0, 0.252]], "relaxed_in": "r²SCAN", "before_relaxation": {"source": "a calculated one from the Open Quantum Materials Database", "space_group": "R32", "cell": {"a": 7.175, "c": 8.808}, "sites": [["Ti", "9d", 0.2467, 0, 0], ["Nb", "9e", 0.7462, 0, 0.5], ["Ir", "6c", 0, 0, 0.251]]}}, "notes_on_the_results": {"notes": ["The relaxed crystal is itself among the listed phases, one from OQMD.", "No lower state came from starting with parallel or opposed spins."]}, "run_times": {"relaxation_and_ground_state": ["The learned potential PET-MAD, first guess at the structure, which DFT may not use (8 atoms): 11 s on 4 vCPUs (AMD EPYC).", "r²SCAN single point, 8 runs: from 11 s (8 atoms, 80 k-points, spin-polarised) to 38 s (16 atoms, 128 k-points, spin-polarised, light settings) on 4 vCPUs (AMD EPYC), summing to 3.0 min.", "r²SCAN single point, 3 runs (16 atoms, 128 k-points, spin-polarised, light settings): 26 to 36 s each on 16 vCPUs (AMD EPYC), summing to 91 s.", "r²SCAN relaxation (8 atoms, 320 k-points, 5 steps): 29 s on 4 vCPUs (AMD EPYC).", "r²SCAN single point with band energies (8 atoms, 500 k-points, bands at 182 k-points): 14 s on 16 vCPUs (AMD EPYC).", "r²SCAN single point with density of states (8 atoms, 128 k-points, 1,024-point k-mesh for the density of states): 20 s on 4 vCPUs (AMD EPYC).", "r²SCAN+SOC single point with density of states (8 atoms, 128 k-points, 1,024-point k-mesh for the density of states): 49 s on 16 vCPUs (AMD EPYC).", "Together these used 57 vCPU-minutes."]}}